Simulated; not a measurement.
{"material": "Si₀.₃₁₂₅Ge₀.₅₉₃₇₅Sn₀.₀₉₃₇₅/Ge on Si₀.₅Ge₀.₅(001)", "family": "junctions of silicon, germanium and tin", "design": {"substrate": "Si0.5Ge0.5", "face": "001", "first": "Si0.3125Ge0.59375Sn0.09375", "second": "Ge"}, "junction": "Si₀.₃₁₂₅Ge₀.₅₉₃₇₅Sn₀.₀₉₃₇₅/Ge on Si₀.₅Ge₀.₅(001)", "substrate": "Si0.5Ge0.5", "face": "001", "method": "VASP. Each layer is strained to the substrate's lattice and relaxed in r²SCAN+rVV10. Its band edges are HSE06's, plus the shift that spin–orbit coupling gives the valence edge in r²SCAN. A superlattice of the two, relaxed in r²SCAN, lines them up. An alloy's conduction edge is the centre of its lowest unfolded valley. Its valence edge comes from the centre of its cell's three top levels, split again by the standard three-band formula, with its parents' calculated splitting under this strain and the cell's own strength of spin–orbit coupling.", "check_against_measurements": {"summary": "Against 19 measured junctions on (001), the barrier for holes missed by 0.10 eV on average, which passed narrowly. Most were measured by only one laboratory each, 17 have pure silicon as one side, and only three differ in tin, by up to 10%. The four barriers for electrons all join silicon to alloys with at most 35% germanium, so those in germanium-rich or tin alloys are unchecked, as are junctions of germanium with its tin alloys, the (110) face and the gaps.", "properties": {"barrier for holes": {"bar": "met", "least_change_taken_as_resolved": "0.2 eV"}, "barrier for electrons": {"bar": "missed, with only four measured junctions against the six needed, though those were 0.05 eV off on average", "least_change_taken_as_resolved": "0.2 eV"}}}, "limits": "The atoms are at rest and the interfaces abrupt. Each layer is taken as coherent and uniform, whether or not it could be grown so. This method's gaps are mostly too small, by up to about 0.3 eV in cubic III–V compounds, 0.5 in cubic II–VI ones and 0.9 in ZnO, so it can close a narrow gap that is really open. Against the centre of the top levels in cells of 256 atoms, in r²SCAN without spin–orbit coupling, an alloy's valence edge was mostly within 0.04 eV, but up to 0.12 too low in alloys of very unlike anions, whose highest, partly localised level lay up to 0.18 above it. The small cell also mixes the valleys, so the conduction edge can lie 0.3 eV above the cell's lowest level, and is then uncertain by about 0.1.", "definition": "A barrier is the step in energy that a carrier meets in passing from the first layer into the second, as the mean of the superlattice's two interfaces. For electrons it is the second layer's conduction edge less the first's, and for holes the first layer's valence edge less the second's.", "barriers_eV": {"HSE06": {"electrons": 0.167, "holes": -0.097}, "HSE06 with spin–orbit coupling": {"electrons": 0.167, "holes": -0.104}}, "alignment_as_calculated": "of type II, with electrons in the first layer and holes in the second, whose edges lie 0.51 eV apart, though its smaller barrier is near enough to zero for the method's error to change the type", "first_layer": {"material": "Si0.3125Ge0.59375Sn0.09375", "cell": "one special quasirandom structure of 32 atoms", "unstrained_a_by_Vegards_law_A": 5.665, "mean_strain_in_plane_percent": -2.19, "strain_along_growth_axis_percent": 1.51, "mean_tensile_stress_in_plane_GPa": -3.2, "mean_bond_lengths_A": {"Ge–Ge": 2.431, "Ge–Sn": 2.561, "Si–Ge": 2.39, "Si–Si": 2.36, "Si–Sn": 2.535}, "band_gap_eV": {"HSE06": 0.708, "HSE06 with spin–orbit coupling": 0.618}, "HSE06_valleys_above_conduction_edge_eV": {"Δ": [0.0, 0.0, 0.28], "X": [0.07, 0.08, 0.36], "L": [0.27, 0.26, 0.28, 0.25], "Γ": [0.96]}, "splitting_of_top_two_valence_bands_from_its_parents_under_this_strain_eV": 0.124, "small_cells_own_highest_level_above_the_valence_edge_eV": 0.061, "structure_before_relaxing": {"cell_A": [[7.836, 0.0, 0.0], [0.0, 7.836, 0.0], [0.0, 0.0, 11.568]], "symbols": ["Si", "Ge", "Ge", "Ge", "Ge", "Si", "Ge", "Ge", "Sn", "Ge", "Si", "Ge", "Sn", "Ge", "Si", "Si", "Ge", "Si", "Ge", "Ge", "Ge", "Ge", "Ge", "Si", "Sn", "Ge", "Si", "Ge", "Ge", "Si", "Ge", "Si"], "positions_A": [[0.0, 0.0, 0.723], [1.959, 0.0, 2.169], [1.959, 1.959, 3.615], [0.0, 1.959, 5.061], [0.0, 0.0, 6.507], [1.959, 0.0, 7.953], [1.959, 1.959, 9.399], [0.0, 1.959, 10.845], [0.0, 3.918, 0.723], [1.959, 3.918, 2.169], [1.959, 5.877, 3.615], [0.0, 5.877, 5.061], [0.0, 3.918, 6.507], [1.959, 3.918, 7.953], [1.959, 5.877, 9.399], [0.0, 5.877, 10.845], [3.918, 0.0, 0.723], [5.877, 0.0, 2.169], [5.877, 1.959, 3.615], [3.918, 1.959, 5.061], [3.918, 0.0, 6.507], [5.877, 0.0, 7.953], [5.877, 1.959, 9.399], [3.918, 1.959, 10.845], [3.918, 3.918, 0.723], [5.877, 3.918, 2.169], [5.877, 5.877, 3.615], [3.918, 5.877, 5.061], [3.918, 3.918, 6.507], [5.877, 3.918, 7.953], [5.877, 5.877, 9.399], [3.918, 5.877, 10.845]]}, "structure_after_relaxing": {"cell_A": [[7.836, 0.0, 0.0], [0.0, 7.836, 0.0], [0.0, 0.0, 11.501]], "symbols": ["Si", "Ge", "Ge", "Ge", "Ge", "Si", "Ge", "Ge", "Sn", "Ge", "Si", "Ge", "Sn", "Ge", "Si", "Si", "Ge", "Si", "Ge", "Ge", "Ge", "Ge", "Ge", "Si", "Sn", "Ge", "Si", "Ge", "Ge", "Si", "Ge", "Si"], "positions_A": [[-0.026, -0.038, 0.705], [1.954, -0.036, 2.103], [1.977, 1.9, 3.606], [0.002, 1.855, 4.988], [0.033, -0.014, 6.488], [1.961, -0.034, 7.894], [1.99, 1.879, 9.331], [-0.008, 1.845, 10.74], [0.009, 3.956, 0.709], [1.968, 3.945, 2.334], [1.978, 5.928, 3.609], [-0.001, 5.988, 4.929], [-0.022, 3.937, 6.482], [2.04, 3.955, 8.023], [1.967, 5.959, 9.352], [0.019, 5.996, 10.701], [3.948, -0.013, 0.69], [5.884, -0.04, 2.102], [5.864, 1.869, 3.586], [3.92, 1.934, 5.072], [3.887, -0.016, 6.497], [5.876, -0.009, 7.868], [5.838, 1.934, 9.324], [3.919, 1.848, 10.73], [3.91, 3.929, 0.678], [5.869, 3.947, 2.325], [5.86, 5.956, 3.588], [3.923, 5.91, 5.015], [3.943, 3.94, 6.496], [5.793, 3.929, 8.0], [5.863, 5.904, 9.348], [3.893, 5.99, 10.698]]}}, "second_layer": {"material": "Ge", "cell": "four atoms", "unstrained_a_by_Vegards_law_A": 5.65, "mean_strain_in_plane_percent": -1.93, "strain_along_growth_axis_percent": 1.45, "mean_tensile_stress_in_plane_GPa": -3.0, "mean_bond_lengths_A": {"Ge–Ge": 2.427}, "band_gap_eV": {"HSE06": 0.778, "HSE06 with spin–orbit coupling": 0.681}, "HSE06_valleys_above_conduction_edge_eV": {"L": [0.0, 0.0, 0.0, 0.0], "Δ": [0.03, 0.03, 0.36], "X": [0.25, 0.25, 0.54], "Γ": [0.27]}, "r2SCAN_splitting_of_top_two_valence_bands_eV": 0.123, "structure_before_relaxing": {"cell_A": [[3.918, 0.0, 0.0], [0.0, 3.918, 0.0], [0.0, 0.0, 5.754]], "symbols": ["Ge", "Ge", "Ge", "Ge"], "positions_A": [[0.0, 0.0, 0.719], [1.959, 0.0, 2.158], [1.959, 1.959, 3.597], [0.0, 1.959, 5.035]]}, "structure_after_relaxing": {"cell_A": [[3.918, 0.0, 0.0], [0.0, 3.918, 0.0], [0.0, 0.0, 5.732]], "symbols": ["Ge", "Ge", "Ge", "Ge"], "positions_A": [[0.0, -0.0, 0.716], [1.959, 0.0, 2.149], [1.959, 1.959, 3.582], [-0.0, 1.959, 5.015]]}}, "superlattice_before_relaxing": {"cell_A": [[7.836, 0.0, 0.0], [0.0, 7.836, 0.0], [0.0, 0.0, 34.447]], "symbols": ["Si", "Ge", "Ge", "Ge", "Ge", "Si", "Ge", "Ge", "Sn", "Ge", "Si", "Ge", "Sn", "Ge", "Si", "Si", "Ge", "Si", "Ge", "Ge", "Ge", "Ge", "Ge", "Si", "Sn", "Ge", "Si", "Ge", "Ge", "Si", "Ge", "Si", "Si", "Ge", "Ge", "Ge", "Sn", "Ge", "Si", "Ge", "Ge", "Si", "Ge", "Ge", "Sn", "Ge", "Si", "Ge", "Ge", "Ge", "Ge", "Ge", "Ge", "Ge", "Ge", "Ge", "Ge", "Ge", "Ge", "Ge", "Ge", "Ge", "Ge", "Ge", "Ge", "Ge", "Ge", "Ge", "Ge", "Ge", "Ge", "Ge", "Ge", "Ge", "Ge", "Ge", "Ge", "Ge", "Ge", "Ge", "Ge", "Ge", "Ge", "Ge", "Ge", "Ge", "Ge", "Ge", "Ge", "Ge", "Ge", "Ge", "Ge", "Ge", "Ge", "Ge"], "positions_A": [[7.811, 7.798, 0.705], [1.954, 7.8, 2.103], [1.977, 1.9, 3.606], [0.002, 1.855, 4.988], [0.033, 7.822, 6.488], [1.961, 7.802, 7.894], [1.99, 1.879, 9.331], [7.828, 1.845, 10.74], [0.009, 3.956, 0.709], [1.968, 3.945, 2.334], [1.978, 5.928, 3.609], [7.835, 5.988, 4.929], [7.814, 3.937, 6.482], [2.04, 3.955, 8.023], [1.967, 5.959, 9.352], [0.019, 5.996, 10.701], [3.948, 7.823, 0.69], [5.884, 7.796, 2.102], [5.864, 1.869, 3.586], [3.92, 1.934, 5.072], [3.887, 7.82, 6.497], [5.876, 7.827, 7.868], [5.838, 1.934, 9.324], [3.919, 1.848, 10.73], [3.91, 3.929, 0.678], [5.869, 3.947, 2.325], [5.86, 5.956, 3.588], [3.923, 5.91, 5.015], [3.943, 3.94, 6.496], [5.793, 3.929, 8.0], [5.863, 5.904, 9.348], [3.893, 5.99, 10.698], [7.811, 7.798, 12.206], [1.954, 7.8, 13.604], [1.977, 1.9, 15.107], [0.002, 1.855, 16.489], [0.009, 3.956, 12.209], [1.968, 3.945, 13.835], [1.978, 5.928, 15.11], [7.835, 5.988, 16.429], [3.948, 7.823, 12.19], [5.884, 7.796, 13.603], [5.864, 1.869, 15.086], [3.92, 1.934, 16.572], [3.91, 3.929, 12.179], [5.869, 3.947, 13.825], [5.86, 5.956, 15.089], [3.923, 5.91, 16.516], [0.0, 0.0, 17.968], [1.959, 0.0, 19.401], [1.959, 1.959, 20.834], [0.0, 1.959, 22.267], [0.0, 0.0, 23.7], [1.959, 0.0, 25.133], [1.959, 1.959, 26.566], [0.0, 1.959, 27.999], [0.0, 0.0, 29.432], [1.959, 0.0, 30.865], [1.959, 1.959, 32.298], [0.0, 1.959, 33.731], [0.0, 3.918, 17.968], [1.959, 3.918, 19.401], [1.959, 5.877, 20.834], [0.0, 5.877, 22.267], [0.0, 3.918, 23.7], [1.959, 3.918, 25.133], [1.959, 5.877, 26.566], [0.0, 5.877, 27.999], [0.0, 3.918, 29.432], [1.959, 3.918, 30.865], [1.959, 5.877, 32.298], [0.0, 5.877, 33.731], [3.918, 0.0, 17.968], [5.877, 0.0, 19.401], [5.877, 1.959, 20.834], [3.918, 1.959, 22.267], [3.918, 0.0, 23.7], [5.877, 0.0, 25.133], [5.877, 1.959, 26.566], [3.918, 1.959, 27.999], [3.918, 0.0, 29.432], [5.877, 0.0, 30.865], [5.877, 1.959, 32.298], [3.918, 1.959, 33.731], [3.918, 3.918, 17.968], [5.877, 3.918, 19.401], [5.877, 5.877, 20.834], [3.918, 5.877, 22.267], [3.918, 3.918, 23.7], [5.877, 3.918, 25.133], [5.877, 5.877, 26.566], [3.918, 5.877, 27.999], [3.918, 3.918, 29.432], [5.877, 3.918, 30.865], [5.877, 5.877, 32.298], [3.918, 5.877, 33.731]]}, "superlattice_after_relaxing": {"cell_A": [[7.836, 0.0, 0.0], [0.0, 7.836, 0.0], [0.0, 0.0, 34.447]], "symbols": ["Si", "Ge", "Ge", "Ge", "Ge", "Si", "Ge", "Ge", "Sn", "Ge", "Si", "Ge", "Sn", "Ge", "Si", "Si", "Ge", "Si", "Ge", "Ge", "Ge", "Ge", "Ge", "Si", "Sn", "Ge", "Si", "Ge", "Ge", "Si", "Ge", "Si", "Si", "Ge", "Ge", "Ge", "Sn", "Ge", "Si", "Ge", "Ge", "Si", "Ge", "Ge", "Sn", "Ge", "Si", "Ge", "Ge", "Ge", "Ge", "Ge", "Ge", "Ge", "Ge", "Ge", "Ge", "Ge", "Ge", "Ge", "Ge", "Ge", "Ge", "Ge", "Ge", "Ge", "Ge", "Ge", "Ge", "Ge", "Ge", "Ge", "Ge", "Ge", "Ge", "Ge", "Ge", "Ge", "Ge", "Ge", "Ge", "Ge", "Ge", "Ge", "Ge", "Ge", "Ge", "Ge", "Ge", "Ge", "Ge", "Ge", "Ge", "Ge", "Ge", "Ge"], "positions_A": [[7.812, 7.823, 0.768], [1.961, 7.803, 2.145], [1.981, 1.903, 3.649], [0.007, 1.852, 5.032], [0.035, 7.821, 6.53], [1.964, 7.799, 7.928], [1.994, 1.875, 9.36], [7.828, 1.847, 10.759], [-0.006, 3.925, 0.756], [1.96, 3.945, 2.372], [1.975, 5.928, 3.646], [7.836, 5.991, 4.97], [7.814, 3.938, 6.521], [2.043, 3.956, 8.058], [1.971, 5.96, 9.382], [0.021, 5.994, 10.717], [3.949, 7.824, 0.723], [5.88, 7.806, 2.146], [5.861, 1.863, 3.644], [3.917, 1.934, 5.119], [3.885, 7.816, 6.532], [5.874, 7.825, 7.901], [5.833, 1.933, 9.355], [3.917, 1.84, 10.766], [3.926, 3.925, 0.753], [5.878, 3.939, 2.393], [5.865, 5.961, 3.628], [3.923, 5.909, 5.045], [3.942, 3.943, 6.531], [5.789, 3.929, 8.034], [5.859, 5.903, 9.38], [3.891, 5.996, 10.733], [7.808, 7.795, 12.211], [1.924, 7.799, 13.63], [1.95, 1.9, 15.128], [-0.012, 1.928, 16.545], [0.016, 3.958, 12.223], [1.966, 3.945, 13.857], [1.957, 5.927, 15.132], [7.829, 5.917, 16.496], [3.945, 7.821, 12.241], [5.909, 7.793, 13.629], [5.887, 1.884, 15.082], [3.93, 1.917, 16.527], [3.901, 3.929, 12.196], [5.87, 3.953, 13.82], [5.879, 5.943, 15.102], [3.925, 5.928, 16.492], [-0.005, -0.009, 17.987], [1.959, -0.004, 19.401], [1.959, 1.974, 20.8], [0.002, 1.967, 22.238], [0.002, 0.002, 23.672], [1.962, 0.001, 25.108], [1.962, 1.968, 26.532], [0.002, 1.972, 27.956], [0.002, 0.002, 29.359], [1.956, 0.002, 30.781], [1.947, 1.91, 32.27], [-0.006, 1.834, 33.717], [-0.008, 3.934, 17.917], [1.963, 3.925, 19.344], [1.961, 5.866, 20.811], [0.003, 5.872, 22.245], [0.001, 3.918, 23.675], [1.961, 3.918, 25.099], [1.963, 5.869, 26.534], [0.002, 5.864, 27.96], [0.004, 3.915, 29.414], [1.947, 3.913, 30.877], [1.948, 5.922, 32.255], [-0.007, 5.997, 33.694], [3.923, -0.005, 17.989], [5.878, -0.005, 19.411], [5.877, 1.972, 20.808], [3.917, 1.966, 22.237], [3.918, 0.003, 23.67], [5.876, 0.001, 25.108], [5.875, 1.969, 26.534], [3.917, 1.976, 27.968], [3.918, 0.003, 29.367], [5.882, 0.003, 30.776], [5.889, 1.916, 32.256], [3.925, 1.873, 33.669], [3.926, 3.93, 17.9], [5.873, 3.927, 19.36], [5.876, 5.867, 20.821], [3.916, 5.872, 22.245], [3.918, 3.917, 23.673], [5.876, 3.918, 25.098], [5.875, 5.868, 26.535], [3.917, 5.861, 27.972], [3.916, 3.915, 29.437], [5.891, 3.913, 30.862], [5.889, 5.917, 32.24], [3.926, 5.958, 33.648]]}, "run_times": ["r²SCAN+rVV10 relaxation of a strained layer in VASP, 2 runs (4 to 32 atoms): 169 to 1,967 s each on 16 vCPUs (AMD EPYC, Intel Xeon).", "r²SCAN and HSE06 levels of a strained layer in VASP, 2 runs (4 to 32 atoms): 235 to 3,277 s each on 16 vCPUs (AMD EPYC).", "r²SCAN levels of a strained layer, without and with spin–orbit coupling, in VASP, 2 runs (4 to 32 atoms): 37 to 815 s each on 16 vCPUs (AMD EPYC).", "r²SCAN relaxation of the superlattice in VASP (96 atoms): 1,402 s on 60 vCPUs (AMD EPYC)."]}